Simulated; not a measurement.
{"formula": "C12H14O4S", "space_group": "P2_1", "property": "Bader charges", "method": {"name": "r²SCAN+rVV10, with Bader's analysis of the density", "program": "our DFT code", "known_error": "In our tests on over 100 crystals, our DFT code's and VASP's mean charges of an element differed by 0.01 e in the median, and by about 0.3 e at most, in perchlorates, where our DFT code's match a calculation with all the electrons."}, "notes": ["Sites are numbered by element in the order of the structure's list, and are given only where an element's atoms differ by 0.05 e or more.", "A Bader charge is not an oxidation state: in a salt it's usually smaller, and in an alloy it also counts how the atoms share the space.", "Our own script averages the atoms' charges, and gives any maximum of the density on a bond between two like atoms of a non-metal or metalloid to those atoms.", "The remaining notes are on the crystal's structure and ground state.", "In a crystal of molecules, the gap in r²SCAN+rVV10 was typically 35 to 45% narrower than by G₀W₀ in our tests."], "structure": {"cell": {"a": 6.564, "b": 9.833, "c": 9.473, "beta": 109.78}, "sites": [["C", "2a", 0.0067, -0.0012, 0.2672], ["C", "2a", 0.0163, 1, 0.6925], ["C", "2a", 0.0165, 0.8687, 0.3273], ["C", "2a", 0.1234, 0.519, 0.1108], ["C", "2a", 0.1763, 0.0894, 0.3329], ["C", "2a", 0.144, 0.6123, 0.9901], ["C", "2a", 0.1916, 0.5388, 0.8619], ["C", "2a", 0.1942, 0.8282, 0.4484], ["C", "2a", 0.3532, 0.0492, 0.4552], ["C", "2a", 0.3496, 0.6273, 0.8129], ["C", "2a", 0.3637, 0.9181, 0.5126], ["C", "2a", 0.4751, 0.1722, 0.0441], ["H", "2a", 0.0058, 0.6812, 0.9524], ["H", "2a", 0.1165, 0.2988, 0.7216], ["H", "2a", 0.104, 0.9072, 0.7381], ["H", "2a", 0.1115, 0.0634, 0.6444], ["H", "2a", 0.1407, 0.475, 0.3902], ["H", "2a", 0.1714, 0.1922, 0.2895], ["H", "2a", 0.199, 0.7261, 0.4925], ["H", "2a", 0.2796, 0.4462, 0.9106], ["H", "2a", 0.2659, 0.7151, 0.7482], ["H", "2a", 0.375, 0.0867, -0.0126], ["H", "2a", 0.376, 0.2571, 0.0568], ["H", "2a", 0.4185, 0.5678, 0.7427], ["H", "2a", 0.4807, 0.1215, 0.5082], ["H", "2a", 0.501, 0.8877, 0.609], ["O", "2a", 0.0115, 0.5786, 0.1868], ["O", "2a", 0.2029, 0.4066, 0.1381], ["O", "2a", 0.3014, 0.865, 0.0317], ["O", "2a", 0.4901, 0.6962, 0.2285], ["S", "2a", 0.3771, 0.7273, 0.0726]], "relaxed_in": "r²SCAN+rVV10", "starting_structure": "a measured one from the Crystallography Open Database"}, "values": {"mean_charges_e": {"C": 0.13, "H": 0.07, "O": -1.28, "S": 2.58}, "charges_of_unlike_sites_e": {"C1": -0.03, "C2": 0.41, "C3": -0.03, "C4": 1.69, "C5": -0.06, "C6": -0.14, "C7": 0.05, "C8": -0.04, "C9": -0.04, "C10": 0.01, "C11": -0.04, "C12": -0.19, "H1": 0.11, "H2": 0.06, "H3": 0.06, "H4": 0.08, "H5": 0.06, "H6": 0.05, "H7": 0.03, "H8": 0.04, "H9": 0.02, "H10": 0.11, "H11": 0.13, "H12": 0.06, "H13": 0.07, "H14": 0.06, "O1": -1.15, "O2": -1.24, "O3": -1.37, "O4": -1.37}, "mean_basin_volumes_Å3": {"C": 9.7, "H": 6.3, "O": 17.3, "S": 7.1}}, "ground_state": {"method": "r²SCAN+rVV10", "program": "our DFT code", "energy_above_hull_meV_per_atom": 191, "magnetic_order": "none"}, "notes_on_the_results": {"notes": ["The basins leave out 2% of the cell, where the density is under 0.001 electrons per bohr³.", "The remaining notes are on the crystal's structure and ground state.", "Its volume ends 6% smaller than in the measured structure from which it began. The calculation leaves out thermal and zero-point expansion."]}, "run_times": {"this_property": ["Our DFT code, r²SCAN+rVV10 single point with Bader charges (62 atoms, 72 k-points): 55 s on 16 vCPUs (Intel Xeon)."]}}